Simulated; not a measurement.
{"formula": "Na2Mg(SO4)2·4H2O", "space_group": "P2_1/c", "property": "dielectric response", "method": {"name": "r²SCAN perturbation theory, at 0 K", "program": "dft"}, "notes": ["Harmonic stretches of bonds to H lie several per cent above the real ones.", "Any group that turns in the real crystal, and would add to the static permittivity, is held here in one orientation.", "The indices and the reflectance, at normal incidence, hold well below the gap and above the vibrations, and the polarisability is by Clausius and Mossotti's relation. A single permittivity is a mean over directions, and the single index and the reflectance follow from the mean electronic permittivity. The principal indices are listed lowest first, and the birefringence is their spread.", "Tensors have x along a and y in the plane of a and b, and a Born tensor is that of the atom at its site's listed position, with a row for each direction of the field. An element's sites are numbered in the structure's order.", "The listed frequencies are harmonic, at Γ and transverse, with each degenerate set given once. Stability away from Γ wasn't calculated.", "The remaining notes are on the crystal's structure and ground state.", "The gap in r²SCAN is typically 20 to 30% too narrow, by our tests."], "structure": {"cell": {"a": 5.451, "b": 8.244, "c": 11.077, "beta": 100.17}, "sites": [["Na", "4e", 0.1218, 0.0741, 0.364], ["Mg", "2a", 0, 0, 0], ["H", "4e", 0.2211, 0.6368, 0.3412], ["H", "4e", 0.2322, 0.0527, 0.8175], ["H", "4e", 0.2368, 0.723, 0.0127], ["H", "4e", 0.3294, 0.6997, 0.6381], ["S", "4e", 0.3777, 0.2101, 0.6364], ["O", "4e", 0.1236, 0.5358, 0.3364], ["O", "4e", 0.1789, 0.7116, 0.5758], ["O", "4e", 0.2165, 0.0779, 0.5805], ["O", "4e", 0.3116, 0.1357, 0.0706], ["O", "4e", 0.3566, 0.2284, 0.7684], ["O", "4e", 0.356, 0.6734, 0.8687]], "relaxed_in": "r²SCAN", "starting_structure": "a measured one from the Crystallography Open Database"}, "values": {"static_permittivity": 5.5, "electronic_permittivity": 2.23, "ionic_permittivity": 3.27, "refractive_index": 1.49, "principal_refractive_indices": [1.491, 1.492, 1.496], "birefringence": 0.005, "reflectance_below_the_gap": 0.039, "electronic_polarisability_Å3_per_formula_unit": 17.0, "static_permittivity_tensor": [[5.55, 0, -0.57], [0, 5.46, 0], [-0.57, 0, 5.49]], "electronic_permittivity_tensor": [[2.23, 0, 0], [0, 2.22, 0], [0, 0, 2.24]], "born_charges_e": [{"site": "Na", "mean": 1.12, "tensor": [[1.14, -0.02, 0.02], [0.04, 1.11, 0.02], [-0.02, -0.02, 1.12]]}, {"site": "Mg", "mean": 2.13, "tensor": [[2.17, -0.06, -0.02], [0.3, 2.17, 0.18], [0.19, 0.15, 2.04]]}, {"site": "H1", "mean": 0.61, "tensor": [[0.52, 0.48, 0.09], [0.33, 0.94, 0.09], [0.08, 0.1, 0.36]]}, {"site": "H2", "mean": 0.63, "tensor": [[0.46, 0.36, -0.14], [0.33, 0.9, -0.22], [-0.24, -0.4, 0.54]]}, {"site": "H3", "mean": 0.58, "tensor": [[0.52, -0.09, -0.33], [-0.02, 0.46, 0.07], [-0.23, 0.13, 0.76]]}, {"site": "H4", "mean": 0.58, "tensor": [[0.57, -0.01, 0.29], [-0.01, 0.38, 0.04], [0.41, 0.03, 0.78]]}, {"site": "S", "mean": 3.3, "tensor": [[3.38, -0.1, 0.1], [0.32, 3.11, -0.25], [-0.16, -0.04, 3.41]]}, {"site": "O1", "mean": -1.13, "tensor": [[-0.97, -0.08, 0.13], [0.05, -1.39, -0.13], [0.15, -0.23, -1.02]]}, {"site": "O2", "mean": -1.06, "tensor": [[-0.95, -0.11, -0.04], [-0.01, -0.98, -0.04], [-0.14, 0.05, -1.25]]}, {"site": "O3", "mean": -1.33, "tensor": [[-1.27, -0.42, -0.27], [-0.51, -1.53, -0.34], [-0.22, -0.33, -1.18]]}, {"site": "O4", "mean": -1.4, "tensor": [[-1.13, -0.33, -0.21], [-0.29, -1.83, -0.59], [-0.2, -0.56, -1.26]]}, {"site": "O5", "mean": -1.5, "tensor": [[-1.19, -0.06, 0.24], [-0.14, -1.09, 0.12], [0.25, 0.05, -2.23]]}, {"site": "O6", "mean": -1.47, "tensor": [[-2.19, -0.05, 0.15], [0.07, -1.17, -0.02], [0.23, 0.03, -1.06]]}], "infrared_active_frequencies_cm-1": [71, 87, 97, 106, 118, 122, 131, 132, 150, 156, 161, 167, 173, 185, 192, 194, 197, 214, 217, 220, 226, 237, 242, 262, 270, 273, 278, 320, 324, 414, 414, 439, 446, 449, 456, 472, 486, 526, 541, 600, 601, 609, 609, 626, 626, 654, 690, 719, 722, 772, 795, 869, 877, 937, 938, 983, 984, 1062, 1067, 1118, 1130, 1165, 1171, 1637, 1640, 1691, 1694, 3335, 3346, 3350, 3368, 3495, 3495, 3518, 3537], "permittivity_that_each_adds": [0.13, 0.0, 0.07, 0.01, 0.05, 0.35, 0.01, 0.06, 0.11, 0.0, 0.11, 0.14, 0.26, 0.08, 0.12, 0.22, 0.2, 0.0, 0.04, 0.0, 0.04, 0.04, 0.17, 0.0, 0.03, 0.0, 0.01, 0.1, 0.07, 0.01, 0.01, 0.0, 0.01, 0.0, 0.03, 0.03, 0.01, 0.04, 0.02, 0.03, 0.01, 0.01, 0.0, 0.03, 0.01, 0.04, 0.01, 0.1, 0.01, 0.01, 0.07, 0.03, 0.0, 0.0, 0.01, 0.01, 0.0, 0.09, 0.0, 0.07, 0.01, 0.05, 0.02, 0.0, 0.0, 0.0, 0.01, 0.01, 0.01, 0.01, 0.0, 0.0, 0.01, 0.01, 0.0], "other_optical_frequencies_cm-1": [83, 83, 85, 87, 107, 118, 123, 128, 135, 142, 144, 156, 166, 171, 186, 190, 202, 202, 207, 221, 229, 238, 264, 276, 277, 280, 312, 312, 358, 364, 443, 447, 460, 469, 531, 540, 588, 606, 610, 611, 614, 626, 661, 692, 699, 703, 742, 790, 882, 889, 927, 927, 981, 987, 1055, 1077, 1118, 1174, 1201, 1204, 1642, 1647, 1686, 1688, 3333, 3349, 3349, 3359, 3495, 3508, 3519, 3537], "highest_polar_longitudinal_frequency_cm-1": 3542}, "measured": ["Measured: refractive index 1.486 (bloedite, at 589 nm).", "Measured: size of the birefringence 0.004 (bloedite, single crystal, at 589 nm).", "Measured: static permittivity 6.5 (astrakhanite)."], "ground_state": {"method": "r²SCAN", "program": "dft", "energy_above_hull_meV_per_atom": 0, "magnetic_order": "none"}, "notes_on_the_results": {"notes": ["Of the 3.27 that the ions add to the mean permittivity, 0.35 comes from the vibration at 122 cm⁻¹ (kinetic energy 64% O and 26% Na). The lowest vibration that adds 0.1 or more is at 71 cm⁻¹ (71% O and 11% S), and adds 0.13. The polar vibrations' mean frequency, weighted by what each adds and taken over inverse squares, is 169 cm⁻¹.", "The lowest optical vibration's kinetic energy is 71% O and 11% S, and the highest one's 93% H.", "The structure's symmetry forbids piezoelectricity."], "on_the_method": {"known_error": "In our tests against measurements, in r²SCAN, electronic permittivities of main-group and closed-shell compounds were typically 4% too high (65 crystals), and static ones under 20 were 4% off (85, mostly measured at room temperature), but no tested crystal was molecular or hydrogen-bonded."}}, "run_times": {"this_property": ["r²SCAN DFPT Γ-point phonons, permittivity and Born charges with their ground state (50 atoms, 24 k-points, further k-points of its own for the field's response): 4.0 min on 16 vCPUs (AMD EPYC)."]}}